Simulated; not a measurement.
{"formula": "Ba3PtS2", "space_group": "Immm", "property": "lattice thermal conductivity", "of": {"temperature_K": 300}, "method": {"name": "the phonons' Boltzmann equation with three-phonon, four-phonon and isotope scattering, and wave-like tunnelling between branches, on forces from r²SCAN+rVV10", "program": "The DFT code, phono3py 4.13 and FourPhonon 1.3, with our own scripts for the force constants", "known_error": "In our test of r²SCAN near 300 K on 44 crystals that are bonded in three dimensions, it lay typically 13% above single crystals' measured values and 50% above polycrystals', and one in ten was off by a factor of 2."}, "notes": ["The crystal is taken as perfectly ordered, and any mixing of its elements on one kind of site, as in a solid solution, would usually lower the conductivity, and greatly if their masses differ widely.", "The conductivity is a mean over directions, for the perfect lattice as it is at 0 K, whether or not that survives to this temperature.", "The force constants were fitted to the forces in 156 randomly displaced supercells, with Born charges found by perturbation theory with r²SCAN.", "The strongest bonds set the cubic forces' share, which says little of a loosely held atom.", "The carriers' medians are weighted by the heat that each mode carries, and that of the free path needn't be the product of the other two. These medians follow whichever modes still carry the heat, so more scattering can raise them.", "Branches are counted from the lowest at each wavevector.", "The phonons' mesh has 2,210 wavevectors, and a listed mode's share of the heat is that of all its equivalent wavevectors together. The modes nearest Γ also stand for the longer waves that the mesh misses, so their shares, and those of the lowest frequencies, depend on the mesh.", "Tunnelling between branches is in the conductivity, and is left out of the shares of the heat and of the medians.", "An element's sites are numbered in the order in which the structure lists them.", "Wavevectors q are in the reciprocal axes of the conventional cell.", "The values leave out spin–orbit coupling.", "The remaining notes are on the crystal's structure and ground state.", "The gap in r²SCAN+rVV10 is typically 20 to 30% too narrow, by our tests.", "With spin–orbit coupling a gap in r²SCAN+rVV10 is usually too narrow, so it needn't be nearer the real one than the gap without."], "values": {"conductivity_W_per_m_K": 3.7, "conductivity_by_axis_W_per_m_K": {"a": 3.5, "b": 4.4, "c": 3.2}, "isotopically_pure_conductivity_W_per_m_K": 3.7, "conductivity_in_100_nm_grains_W_per_m_K": 2.3, "conductivity_by_axis_within_one_100_nm_grain_W_per_m_K": {"a": 2.3, "b": 2.8, "c": 1.8}, "frequency_below_which_heat_is_carried_in_100_nm_grains_cm-1": {"50%": 48, "90%": 102}, "percent_of_heat_by_the_lowest_three_branches_in_100_nm_grains": 60, "lattice_thermal_diffusivity_mm2_per_s": 3.0, "isochoric_heat_capacity_MJ_per_m3_K": 1.24, "heat_carriers": {"median_free_path_nm": 34, "median_speed_km_per_s": 1.5, "median_lifetime_ps": 24, "percent_of_heat_capacity_that_carries_half_the_heat": 2.3}, "frequency_below_which_heat_is_carried_cm-1": {"50%": 37, "90%": 84}, "percent_of_heat_by_frequency_cm-1": {"0 to 20": 26, "20 to 40": 28, "40 to 60": 23, "60 to 80": 12, "80 to 100": 5, "100 to 120": 4, "over 120": 2}, "percent_of_heat_by_branch": {"1": 35, "2": 21, "3": 16, "4": 8, "5": 4, "6": 2, "7 to 18": 13}, "modes_that_carry_the_most_heat": [{"branch": 1, "at": "q = (1/17, 1/13, 1/5)", "equivalent_wavevectors": 8, "frequency_cm-1": 13, "speed_km_per_s": 1.7, "lifetime_ps": 300, "percent_of_heat": 2.6}, {"branch": 1, "at": "q = (0, 1/13, 0)", "equivalent_wavevectors": 2, "frequency_cm-1": 7, "speed_km_per_s": 1.7, "lifetime_ps": 930, "percent_of_heat": 2.2}, {"branch": 2, "at": "q = (0, 1/13, 0)", "equivalent_wavevectors": 2, "frequency_cm-1": 7, "speed_km_per_s": 1.7, "lifetime_ps": 770, "percent_of_heat": 1.9}, {"branch": 1, "at": "q = (0, 0, 1/5)", "equivalent_wavevectors": 2, "frequency_cm-1": 8, "speed_km_per_s": 1.7, "lifetime_ps": 570, "percent_of_heat": 1.9}, {"branch": 1, "at": "q = (1/17, 0, 1/5)", "equivalent_wavevectors": 4, "frequency_cm-1": 11, "speed_km_per_s": 1.7, "lifetime_ps": 360, "percent_of_heat": 1.8}, {"branch": 2, "at": "q = (1/17, 0, 1/5)", "equivalent_wavevectors": 4, "frequency_cm-1": 11, "speed_km_per_s": 1.6, "lifetime_ps": 360, "percent_of_heat": 1.7}, {"branch": 1, "at": "q = (1/17, 0, 0)", "equivalent_wavevectors": 2, "frequency_cm-1": 7, "speed_km_per_s": 1.7, "lifetime_ps": 600, "percent_of_heat": 1.6}, {"branch": 3, "at": "q = (1/17, 1/13, 0)", "equivalent_wavevectors": 4, "frequency_cm-1": 20, "speed_km_per_s": 3.4, "lifetime_ps": 86, "percent_of_heat": 1.6}], "heat_capacity_weighted_anharmonic_linewidth_percent_of_frequency": 1.5, "cubic_forces_at_classical_thermal_displacements_percent_of_harmonic": 20, "four_phonon_percent_of_heat_carrying_phonons_scattering": 9, "tunnelling_percent_of_conductivity": 2}, "structure": {"cell": {"a": 4.498, "b": 6.372, "c": 13.556}, "sites": [["Ba", "2a", 0, 0, 0], ["Ba", "4i", 0, 0, 0.3329], ["Pt", "2d", 0.5, 0, 0.5], ["S", "4j", 0.5, 0, 0.1674]], "relaxed_in": "r²SCAN+rVV10", "starting_structure": "a calculated one from the Alexandria database"}, "ground_state": {"method": "r²SCAN+rVV10", "program": "dft", "energy_above_hull_meV_per_atom": 61, "magnetic_order": "none"}, "notes_on_the_results": {"notes": ["The conductivity would be 13% higher without four-phonon scattering, and unchanged in the relaxation-time approximation.", "Our own correction for the longest sound waves, which phono3py's mesh samples poorly, gives 9% of the conductivity.", "The grains' walls are taken to scatter every phonon. The conductivity in grains includes 0.08 W/(m K) of tunnelling, which was calculated again with the walls' scattering added to the modes' widths. The values by axis within one grain include tunnelling.", "By the fitted force constants, the lowest optical mode at Γ is 63 cm⁻¹, moving the atoms mostly along b, with 52% of its kinetic energy on Pt and 43% on Ba (40% on Ba2); and the lowest mode of the waves that double the cell, at the zone-boundary point q = (0, 0, 1), is 36 cm⁻¹, moving the atoms mostly along b, with 58% of its kinetic energy on Pt and 40% on Ba (31% on Ba1). Under 40 cm⁻¹ the fit can be off by tens of cm⁻¹, and can hide a weak instability. A mode can be low because its atoms are heavy, so these shares needn't show which atom is held most loosely.", "A separate calculation of its harmonic spectrum, by frozen waves, found no imaginary mode at its own wavevectors."]}, "run_times": {"this_property": ["Drawing of randomly displaced supercells: 1 s on 4 vCPUs (AMD EPYC).", "r²SCAN+rVV10 single point, 114 runs: from 6 s (30 atoms, 8 k-points) to 19 s (30 atoms, 24 k-points) on 16 vCPUs (AMD EPYC), summing to 18 min.", "r²SCAN+rVV10 single point, 46 runs: from 11 s (18 atoms, 12 k-points) to 28 s (24 atoms, 9 k-points) on 4 vCPUs, summing to 13 min.", "r²SCAN DFPT permittivity and Born charges with their ground state (6 atoms, 72 k-points, 243-point k-mesh for the density and further k-points of its own for the field's response): 66 s on 4 vCPUs (AMD EPYC).", "phono3py and FourPhonon, phonon Boltzmann transport with three-phonon scattering and randomly sampled four-phonon processes, after a fit of force constants to given forces (6 atoms, 2,210 three-phonon q-points): 5.3 min on 16 vCPUs (AMD EPYC).", "Together these used 7.2 vCPU-hours."]}}